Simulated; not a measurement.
{"formula": "Zn3(BO3)(PO4)", "space_group": "Cm", "property": "band gap under pressure", "method": {"name": "r²SCAN, from cells of slightly less and more volume with the shape and atoms relaxed, at 0 K", "program": "dft", "known_error": "In our tests of r²SCAN on nine mostly stiff crystals without moments, the gap's dE/d ln V was on average 1.0 eV from the measured one and its dE/dP 7 meV per GPa, though a soft crystal's error per GPa can be many times that."}, "notes": ["The remaining notes are on the crystal's structure and ground state.", "The gap in r²SCAN is typically 20 to 30% too narrow, by our tests."], "structure": {"cell": {"a": 9.727, "b": 12.738, "c": 4.891, "beta": 119.86}, "sites": [["Zn", "4b", 0, 0.1089, 0], ["Zn", "4b", 0.02, 0.363, 0.9976], ["Zn", "4b", 0.1911, 0.2493, 0.6926], ["B", "4b", 0.3603, 0.287, 0.3623], ["P", "2a", 0.1953, 0, 0.6937], ["P", "2a", 0.6498, 0, 0.6013], ["O", "2a", 0.0482, 0, 0.3604], ["O", "2a", 0.1471, 0, 0.95], ["O", "2a", 0.5678, 0, 0.2373], ["O", "2a", 0.8303, 0, 0.7387], ["O", "4b", 0.0996, 0.4003, 0.7034], ["O", "4b", 0.2087, 0.2825, 0.3156], ["O", "4b", 0.2918, 0.1005, 0.7286], ["O", "4b", 0.3864, 0.2798, 0.1091], ["O", "4b", 0.4886, 0.294, 0.6638]], "relaxed_in": "r²SCAN", "starting_structure": "a measured one from the Crystallography Open Database"}, "values": {"gap_slope_with_pressure_meV_per_GPa": 39.1, "gap_slope_with_log_volume_eV": -4.02, "least_direct_gap_slope_with_log_volume_eV": -3.52, "hydrostatic_bulk_modulus_GPa": 103}, "ground_state": {"method": "r²SCAN", "program": "dft", "energy_above_hull_meV_per_atom": 5, "band_gap_eV": 3.95, "magnetic_order": "none"}, "notes_on_the_results": {"notes": ["With 2% less and more volume (steps of 0.02 in ln V), and the shape and atoms relaxed, the pressure changes by +2.17 and −1.95 GPa, which is a bulk modulus of 103 GPa. Each 1% of volume changes a by 0.25%, b by 0.40% and c by 0.33%, and the angles too.", "The r²SCAN gap changes by +77 meV when squeezed and by −84 meV when stretched, so dE/d ln V is −4.02 eV and dE/dP is 39.1 meV per GPa.", "The least direct gap changes by +67 meV when squeezed and by −74 meV when stretched, so its dE/d ln V is −3.52 eV and its dE/dP is 34.2 meV per GPa."]}, "run_times": {"this_property": ["r²SCAN relaxation in a fixed cell, 9 runs (24 atoms, 168 k-points): from 34 s (4 steps) to 61 s (6 steps) on 16 vCPUs (AMD EPYC), summing to 6.6 min.", "r²SCAN single point with band energies, 3 runs (24 atoms, 45 k-points, bands at 55 k-points): 15 to 17 s each on 16 vCPUs (AMD EPYC), summing to 48 s.", "Together these used 2.0 vCPU-hours."]}}